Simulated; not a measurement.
{"formula": "CaGe2O5", "space_group": "P-1", "property": "Seebeck coefficient against doping and temperature", "of": {"carriers": "holes"}, "method": {"name": "Boltzmann equation at a constant relaxation time, on HSE06's bands with spin–orbit coupling, as our own script fitted them to its levels and r²SCAN's", "program": "The DFT code and BoltzTraP2 26.3.1", "known_error": "In our only tests with gaps over 1 eV in r²SCAN, on three oxides and TiCoSb, whose gaps reach 2.2 eV, it fell short of all 14 measured coefficients, typically by a third."}, "notes": ["BoltzTraP2 interpolated the bands from 349 k-points that symmetry leaves distinct, and misses further points near the edges by about 1 meV.", "Each mass is that of one parabolic band with as many holes and the same conductivity or Seebeck coefficient.", "The values without an axis are for grains of all orientations side by side. In so low a symmetry the axes are the conductivity's principal ones, which are found anew at each doping and temperature.", "While one sign of carrier conducts, the coefficient depends on how the relaxation time changes with energy, and not on its length. The second set of values has scattering in proportion to the density of states, which in doped crystals missed measurements by more, nearly always falling short, and sometimes had the wrong sign.", "Doping only moves the Fermi level in the static crystal's bands, which is crude at 10²¹ per cm³. Phonon drag and polarons are left out, and whether the crystal can be so doped or so heated isn't calculated.", "The remaining notes are on the crystal's structure and ground state.", "The gap in r²SCAN is typically 20 to 30% too narrow, by our tests."], "caution": "Some of these results are doubtful; see the notes after them.", "values": {"net_doping_per_cm3": [1e+18, 1e+19, 1e+20, 1e+21], "seebeck_coefficient_microvolt_per_K": {"300 K": [713, 514, 318, 136], "600 K": [780, 582, 383, 187], "900 K": [808, 610, 411, 212]}, "seebeck_coefficient_with_scattering_by_density_of_states_microvolt_per_K": {"300 K": [652, 454, 261, 96], "600 K": [749, 551, 354, 167], "900 K": [791, 593, 395, 200]}, "seebeck_coefficient_by_axis_microvolt_per_K": {"best conducting": {"300 K": [701, 503, 306, 121], "600 K": [769, 570, 372, 179], "900 K": [806, 608, 410, 214]}, "second": {"300 K": [740, 542, 346, 166], "600 K": [802, 604, 405, 204], "900 K": [816, 618, 419, 215]}, "third": {"300 K": [700, 502, 305, 117], "600 K": [758, 560, 361, 162], "900 K": [784, 586, 388, 187]}}, "conductivity_over_relaxation_time_1e18_per_ohm_m_s": {"300 K": [0.0084, 0.084, 0.83, 7.5], "600 K": [0.0065, 0.065, 0.65, 6.0], "900 K": [0.0053, 0.053, 0.53, 4.9]}, "conductivity_over_relaxation_time_by_axis_1e18_per_ohm_m_s": {"best conducting": {"300 K": [0.014, 0.14, 1.4, 12], "600 K": [0.0098, 0.098, 0.97, 8.7], "900 K": [0.0077, 0.077, 0.76, 7.1]}, "second": {"300 K": [0.0075, 0.075, 0.75, 7.7], "600 K": [0.0073, 0.073, 0.73, 7.2], "900 K": [0.0063, 0.063, 0.63, 6.0]}, "third": {"300 K": [0.0038, 0.038, 0.37, 3.1], "600 K": [0.0026, 0.025, 0.25, 2.2], "900 K": [0.0019, 0.019, 0.18, 1.6]}}, "fermi_level_below_the_valence_band_top_eV": {"300 K": [-0.15, -0.09, -0.03, 0.05], "600 K": [-0.36, -0.24, -0.12, 0.01], "900 K": [-0.59, -0.41, -0.23, -0.04]}, "conductivity_mass_in_electron_masses": {"300 K": [3.3, 3.3, 3.4, 3.8], "600 K": [4.3, 4.3, 4.3, 4.7], "900 K": [5.3, 5.3, 5.4, 5.7]}, "seebeck_mass_in_electron_masses": {"300 K": [5.5, 5.5, 5.5, 5.3], "600 K": [4.6, 4.6, 4.6, 4.3], "900 K": [3.8, 3.8, 3.8, 3.5]}, "highest_power_factor_over_relaxation_time_1e10_W_per_m_K2_s": {"300 K": 14, "600 K": 21, "900 K": 22}, "doping_at_that_power_factor_per_cm3": {"300 K": 7e+20, "600 K": 1e+21, "900 K": 1e+21}, "seebeck_coefficient_at_that_power_factor_microvolt_per_K": {"300 K": 161, "600 K": 187, "900 K": 212}, "gap_of_these_bands_eV": 4.62}, "structure": {"cell": {"a": 5.423, "b": 5.535, "c": 6.882, "alpha": 105.18, "beta": 101.94, "gamma": 106.74}, "sites": [["Ca", "2i", 0.3388, 0.6808, 0.2307], ["Ge", "1a", 0, 0, 0], ["Ge", "1b", 0, 0, 0.5], ["Ge", "2i", 0.3113, 0.6807, 0.742], ["O", "2i", 0.068, 0.9298, 0.2459], ["O", "2i", 0.0786, 0.685, 0.8848], ["O", "2i", 0.2597, 0.3571, 0.5811], ["O", "2i", 0.3, 0.8868, 0.5889], ["O", "2i", 0.3778, 0.2345, 0.0655]], "relaxed_in": "r²SCAN", "starting_structure": "a measured one from the Crystallography Open Database"}, "ground_state": {"method": "r²SCAN", "program": "dft", "energy_above_hull_meV_per_atom": 0, "magnetic_order": "none"}, "notes_on_the_results": {"notes": ["The bands are r²SCAN's, corrected by a fit to HSE06's own levels at 44 k-points. Near the edges the fit misses a point that is left out of it by about 2 meV, on average.", "The bands have a gap of 4.62 eV, against a gap of 3.47 eV in r²SCAN with spin–orbit coupling.", "Within 0.3 eV of their top, the valence bands have maxima at a point near k = (0.17, 0.17, −0.22) (2 valleys) and at the zone-boundary point k = (0, 0.5, −0.5) (one valley, 0.25 eV lower). Here k is in the reciprocal axes of the conventional cell. Valleys with a barrier of under 15 meV between them count as one.", "The highest power factor is sought among the dopings of 10¹⁷ to 10²¹ per cm³ that give the coefficient the carriers' own sign, and leave the Fermi level within 0.5 eV of the gap. At 600 and 900 K it is still rising at one of those limits."]}, "run_times": {"this_property": ["r²SCAN+SOC single point with band energies, 7 runs (16 atoms, 60 k-points): from 22 s (bands at 14 k-points) to 2.1 min (bands at 71 k-points) on 16 vCPUs, summing to 7.6 min.", "Gaussian-process model of a hybrid's correction to the bands, 3 runs: 1 to 2 s each on 4 vCPUs (Intel Xeon), summing to 5 s.", "HSE06+SOC single point with band energies, 2 runs (16 atoms, 3×3×3 k-mesh, light settings): 4.7 min (bands at 12 k-points) and 6.7 min (bands at 18 k-points) on 16 vCPUs (AMD EPYC).", "BoltzTraP2, band interpolation and Boltzmann transport (16 atoms, 8 bands, 349 irreducible k-points): 8 s on 4 vCPUs (Intel Xeon).", "BoltzTraP2, band interpolation and search for valleys (16 atoms, 8 bands, 349 irreducible k-points): 5 s on 4 vCPUs (Intel Xeon).", "Together these used 5.1 vCPU-hours."]}}